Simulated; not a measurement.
{"formula": "CaNbO2N", "space_group": "Pmc2_1", "property": "Seebeck coefficient against doping and temperature", "of": {"carriers": "holes"}, "method": {"name": "Boltzmann equation at a constant relaxation time, on HSE06's bands with spin–orbit coupling, as our own script fitted them to its levels and r²SCAN's", "program": "The DFT code and BoltzTraP2 26.3.1", "known_error": "In our only tests with gaps over 1 eV in r²SCAN, on three oxides and TiCoSb, whose gaps reach 2.2 eV, it fell short of all 14 measured coefficients, typically by a third."}, "notes": ["BoltzTraP2 interpolated the bands from 335 k-points that symmetry leaves distinct, and misses further points near the edges by about 1 meV.", "Each mass is that of one parabolic band with as many holes and the same conductivity or Seebeck coefficient.", "While one sign of carrier conducts, the coefficient depends on how the relaxation time changes with energy, and not on its length. The second set of values has scattering in proportion to the density of states, which in doped crystals missed measurements by more, nearly always falling short, and sometimes had the wrong sign.", "The highest power factor is sought among the dopings of 10¹⁷ to 10²¹ per cm³ that give the coefficient the carriers' own sign, and leave the Fermi level within 0.5 eV of the gap.", "Doping only moves the Fermi level in the static crystal's bands, which is crude at 10²¹ per cm³. Phonon drag and polarons are left out, and whether the crystal can be so doped or so heated isn't calculated.", "The remaining notes are on the crystal's structure and ground state.", "The gap in r²SCAN is typically 20 to 30% too narrow, by our tests."], "caution": "Some of these results are doubtful; see the notes after them.", "structure": {"cell": {"a": 7.794, "b": 5.575, "c": 5.719}, "sites": [["Ca", "2a", 0, 0.2376, 0], ["Ca", "2b", 0.5, 0.2525, 0.0872], ["Nb", "4c", 0.2547, 0.2632, 0.5567], ["O", "2a", 0, 0.3345, 0.5433], ["O", "2b", 0.5, 0.1537, 0.4954], ["O", "4c", 0.2035, 0.039, 0.222], ["N", "4c", 0.2965, 0.4602, 0.8126]], "relaxed_in": "r²SCAN", "starting_structure": "a calculated one from the Open Quantum Materials Database"}, "values": {"net_doping_per_cm3": [1e+18, 1e+19, 1e+20, 1e+21], "seebeck_coefficient_microvolt_per_K": {"300 K": [605, 407, 218, 70], "600 K": [696, 498, 302, 125], "900 K": [743, 544, 347, 158]}, "seebeck_coefficient_with_scattering_by_density_of_states_microvolt_per_K": {"300 K": [540, 344, 161, 42], "600 K": [642, 444, 252, 92], "900 K": [699, 501, 306, 129]}, "seebeck_coefficient_by_axis_microvolt_per_K": {"a": {"300 K": [556, 358, 164, 57], "600 K": [638, 441, 246, 84], "900 K": [713, 516, 321, 168]}, "b": {"300 K": [600, 402, 209, 34], "600 K": [667, 468, 271, 85], "900 K": [705, 507, 309, 117]}, "c": {"300 K": [607, 410, 220, 72], "600 K": [699, 501, 305, 127], "900 K": [745, 547, 349, 159]}}, "conductivity_over_relaxation_time_1e18_per_ohm_m_s": {"300 K": [0.029, 0.29, 2.8, 23], "600 K": [0.025, 0.25, 2.5, 22], "900 K": [0.022, 0.22, 2.2, 20]}, "conductivity_over_relaxation_time_by_axis_1e18_per_ohm_m_s": {"a": {"300 K": [0.0033, 0.032, 0.28, 1.1], "600 K": [0.0018, 0.018, 0.17, 1.0], "900 K": [0.0013, 0.013, 0.12, 0.92]}, "b": {"300 K": [0.0046, 0.046, 0.45, 2.9], "600 K": [0.0035, 0.035, 0.34, 2.4], "900 K": [0.0027, 0.027, 0.26, 2.0]}, "c": {"300 K": [0.078, 0.78, 7.7, 66], "600 K": [0.07, 0.69, 6.9, 62], "900 K": [0.063, 0.63, 6.2, 58]}}, "fermi_level_below_the_valence_band_top_eV": {"300 K": [-0.12, -0.06, 0.01, 0.13], "600 K": [-0.29, -0.17, -0.05, 0.12], "900 K": [-0.49, -0.31, -0.13, 0.09]}, "conductivity_mass_in_electron_masses": {"300 K": [0.98, 0.98, 1.0, 1.2], "600 K": [1.1, 1.1, 1.1, 1.3], "900 K": [1.3, 1.3, 1.3, 1.4]}, "seebeck_mass_in_electron_masses": {"300 K": [2.4, 2.4, 2.4, 2.4], "600 K": [2.4, 2.4, 2.4, 2.4], "900 K": [2.3, 2.3, 2.3, 2.2]}, "highest_power_factor_over_relaxation_time_1e10_W_per_m_K2_s": {"300 K": 15, "600 K": 36, "900 K": 51}, "doping_at_that_power_factor_per_cm3": {"300 K": 3e+20, "600 K": 6e+20, "900 K": 9e+20}, "seebeck_coefficient_at_that_power_factor_microvolt_per_K": {"300 K": 143, "600 K": 157, "900 K": 170}, "gap_of_these_bands_eV": 2.77}, "ground_state": {"method": "r²SCAN", "program": "dft", "energy_above_hull_meV_per_atom": 2, "magnetic_order": "none"}, "notes_on_the_results": {"notes": ["The bands are r²SCAN's, corrected by a fit to HSE06's own levels at 38 k-points. Near the edges the fit misses a point that is left out of it by about 3 meV, on average.", "The bands have a gap of 2.77 eV, against a gap of 2.06 eV in r²SCAN with spin–orbit coupling.", "Within 0.3 eV of their top, the valence bands have maxima at the zone-boundary point k = (0, 0.5, 0) (one valley) and at the zone-boundary point k = (0.5, 0.5, 0) (one valley, 0.14 eV lower). Here k is in the reciprocal axes of the conventional cell. Valleys with a barrier of under 15 meV between them count as one.", "The values without an axis are for grains of all orientations side by side. It can conduct under 5% as well along a and along b as it does at best, so the coefficient there is of little use."]}, "run_times": {"this_property": ["r²SCAN+SOC single point with band energies, 7 runs (20 atoms, 36 k-points): from 12 s (bands at 8 k-points) to 1.9 min (bands at 67 k-points) on 16 vCPUs, summing to 6.8 min.", "Gaussian-process model of a hybrid's correction to the bands, 3 runs: 3 s each on 4 vCPUs (AMD EPYC), summing to 9 s.", "HSE06+SOC single point with band energies, 4 runs (20 atoms, 3×3×3 k-mesh, light settings): from 1.7 min (bands at 6 k-points) to 2.7 min (bands at 9 k-points) on 32 vCPUs (Intel Xeon), summing to 9.2 min.", "BoltzTraP2, band interpolation and Boltzmann transport (20 atoms, 22 bands, 335 irreducible k-points): 6 s on 4 vCPUs (AMD EPYC).", "BoltzTraP2, band interpolation and search for valleys (20 atoms, 22 bands, 335 irreducible k-points): 4 s on 4 vCPUs (AMD EPYC).", "Together these used 6.8 vCPU-hours."]}}